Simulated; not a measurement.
{"formula": "CuF3", "space_group": "R-3c", "property": "altermagnetism and spin splitting", "method": {"name": "r²SCAN", "program": "dft", "known_error": "Its classing of a given order agreed with a second analysis for all 137 antiferromagnets in our tests, and r²SCAN overstated the largest splitting by 40% in the one metal that we set against photoemission (Yang et al., arXiv:2405.12575)."}, "notes": ["In the calculated order, spins are opposed in all of the Cu–Cu pairs at 3.54 Å and in none at 4.85 Å. The real crystal's pattern can be another.", "A mean splitting is over a k-mesh with points where symmetry allows no splitting, which in our tests made it typically 5% too low, and can hide most of a small one.", "The search can miss an order that alternates from cell to cell, which would be no altermagnet. In our tests on 166 altermagnets that such a search had put below all other sorts of order, a missed one cut that lead by over 25% in a quarter of them, and lay below the altermagnet in two.", "The remaining notes are on the crystal's structure and ground state.", "r²SCAN can choose the wrong magnetic order, or give one to a crystal that really has none."], "caution": "The crystal's structure or ground state is in some doubt; see the notes after the results.", "values": {"is_altermagnet": true, "largest_spin_moment_within_a_sphere_μB": 1.13, "wave_type": "g", "mean_splitting_in_the_top_1_eV_of_filled_states_eV": 0.02, "mean_splitting_in_the_bottom_1_eV_of_empty_states_eV": 0.009, "largest_splitting_in_those_filled_states_eV": 0.12, "is_clearly_below_other_sorts_of_order": true, "best_other_order_less_best_altermagnet_meV_per_magnetic_atom": 45}, "structure": {"cell": {"a": 4.855, "c": 13.008}, "sites": [["Cu", "6b", 0, 0, 0], ["F", "18e", 0.3713, 0, 0.25]], "relaxed_in": "r²SCAN", "starting_structure": "a calculated one, made by putting other elements into a structure from the Materials Project or the Crystallography Open Database and relaxing it with the learned potential PET-OMat"}, "ground_state": {"method": "r²SCAN", "program": "dft", "energy_above_hull_meV_per_atom": 0, "magnetic_order": "antiferromagnetic"}, "notes_on_the_results": {"notes": ["It is an altermagnet, of g-wave type. No translation or inversion takes one spin's atoms to the other's, but a twofold rotation does. So the two spins' bands are split, with a sign that changes across four surfaces through Γ. Of the orders that were searched, the best that isn't an altermagnet lies 45 meV per Cu higher. That compares the best order of each sort on the structure and k-points of the search's rougher runs, and so leaves out what each gains by relaxing.", "The splittings leave out spin–orbit coupling, and are between each band and the same band of the other spin at its k-point. The largest splitting found in the top 1 eV of the filled states is 0.12 eV, between −0.66 and −0.54 eV from the valence top, at a point near k = (0.33, 0.11, 1.22). Bands are paired in order of energy, which understates a splitting where they cross. Here k is in the reciprocal axes of the conventional cell.", "The remaining notes are on the crystal's structure and ground state.", "Without a U, the gap in r²SCAN of a compound with moments on an open d shell can be several times too narrow."]}}